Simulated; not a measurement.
{"step": "MoF2* + H* → MoF* + HF*", "face": "Mo(111)", "about": "Part of a network of reactions for the thermal atomic layer deposition of Mo on itself. The slab was cut from the crystal at rev-vdW-DF2's lattice (a = 3.149 Å), and is 9.7 Å thick, with its lowest 50% of atoms held. In rev-vdW-DF2 its surface energy is 8% above that of the lowest face that was tried, (110). In rev-vdW-DF2's tests of this slab with Cl, CO and an adatom, a finer k-mesh than the energies' moved an energy of adsorption by up to 0.03 eV (1.5%), a wider cell (where the site was the same) by 0.010 eV (0.6%), and more held layers by 0.06 eV (3.7%), where the percentages are of those energies' mean size.", "method": "Plane-wave PAW DFT in our DFT code. rev-vdW-DF2 made the structures and vibrations, from starts that learned potentials proposed, and r²SCAN+rVV10, optB88-vdW and RPBE are single points on those structures. optB88-vdW is close kin to rev-vdW-DF2, so their agreement shows little, and RPBE has no dispersion, so it binds large fragments too weakly. A star marks what is adsorbed. Each fragment is alone in its cell on a clean face, where a film that grows is crowded and rough. Energies are electronic, with no zero-point energy unless they say so. The slab is Mo84, with its lowest 42 atoms held, in a cell of 1.20 nm² by 25 Å, with a dipole correction. Its k-mesh is 2×2 shifted for structures and 3×3 shifted for energies, which are extrapolated from a Gaussian smearing of 0.2 eV. Each energy had a search for lower electronic states. rev-vdW-DF2's also tested for a magnet, and the other methods have spin only where it found one. Wavenumbers are with the slab held still, so by the reduced mass the stretch of a bond to one of its atoms is too low, by up to about half where that atom is much the lighter. Reactants and products are each at their lowest found, and apart, from runs that aren't among those timed here. Atoms count as bonded within 1.22 times the sum of their covalent radii plus 0.1 Å, and hollows of different stacking aren't told apart.", "search": "The learned potential PET-MAD began 18 scans and 40 guesses with the bonds half made, and refined the lowest, which it also tried at 24 other places. Another learned potential climbed from 32 copies of the lowest tops. DFT tried 2 of the lowest paths, and a lower one may exist. Moves between sites and conformers are taken to be faster than the step. One calculator jumped between all these structures, which is the likely cause of any warning on its trajectory's energy.", "known_errors": ["Against 15 barriers of small molecules on Ru, Rh, Ir and NiAl, derived from measurements (three are those of functionals that match molecular beams, one of them RPBE), the mean absolute error was 0.41 eV (46% of the mean size) in rev-vdW-DF2, 0.50 (55%) in r²SCAN+rVV10, 0.35 (39%) in optB88-vdW and 0.16 (18%) in RPBE. On average rev-vdW-DF2 put the 7 from the gas 0.56 eV (77%) too low, the 5 splittings on the surface 0.29 eV (31%) too low and the 3 recombinations 0.28 eV (22%) too high. In rev-vdW-DF2, 29 differences between them of over 0.2 eV (0.87 on average) were 58% off, and 86% had the right sign. So rev-vdW-DF2 missed our pass mark (0.2 eV and 25%, with differences under 50% off and 85% right in sign). RPBE met it. Trends between faces are barely tested. No measured case had a halogen, a precursor or a large ligand, or was on Mo or a silicide.", "In all 26 whole reactions that were checked against tabulated enthalpies (of metal halides, carbonyls and RuO₄), all four methods put the way from the gaseous precursor to the film too far uphill, by a mean 1.6 to 1.9 eV a molecule (47% to 57% of the mean size). Their spread doesn't show this error, and how it's shared among the steps is unknown.", "A random 162 steps were searched again on PET-MAD alone, about three times as hard and from another seed. In rev-vdW-DF2 its top was over 0.1 eV lower (about 14% of a typical barrier) in 24, and that much higher in 11. Only 10 of the lower ones were converged saddles that lead to the products, and those were at most 0.5 eV lower.", "As a test of the program alone, VASP made r²SCAN+rVV10 single points on the same structures for 1099 steps of smaller fragments without spin. Its barriers differed from our DFT code's by a mean 0.004 eV (0.6% of their mean size), and by at most 0.03."], "outcome": "The top is a saddle that was converged on DFT's forces, with a negative curvature along its mode. DFT relaxations from its two sides gave the structures before and after it. Those could stop at 0.05 eV/Å, so either may be a shelf and no true minimum.", "top_above_the_reactants_eV": {"rev-vdW-DF2": 1.71, "r²SCAN+rVV10": 1.93, "optB88-vdW": 1.77, "RPBE": 1.71, "range": "0.22 eV, 12% of their mean size (0.22 eV without RPBE)"}, "reaction_energy_eV": {"rev-vdW-DF2": 1.63, "r²SCAN+rVV10": 1.82, "optB88-vdW": 1.7, "RPBE": 1.56, "range": "0.26 eV, 15% of their mean size (0.19 eV without RPBE)", "signs": "agree"}, "rates": {"about": "By transition-state theory, at kT/h over the highest in free energy of the top and the two sides, with no tunnelling, diffusion or count of equivalent paths. Where two fragments meet, a constant is per site, and is to be multiplied by both coverages. The adsorbate's atoms vibrate harmonically on a rigid slab, with imaginary modes and those under 50 cm⁻¹ raised to that, which understates the entropy of what is loosely bound.", "°C": [200, 300, 400], "forward": {"rev-vdW-DF2_zero_point_change_to_the_top_eV": -0.08, "rev-vdW-DF2_prefactor_over_the_top_at_300_°C_per_s": "2.0e+13", "log10_rate_constant_per_s": {"rev-vdW-DF2": [-4.1, -1.0, 1.2], "r²SCAN+rVV10": [-6.4, -2.9, -0.5], "optB88-vdW": [-4.7, -1.5, 0.8], "RPBE": [-4.1, -1.0, 1.2], "range": [2.3, 1.9, 1.7], "range_without_RPBE": [2.3, 1.9, 1.7]}}, "backward": {"rev-vdW-DF2_zero_point_change_to_the_top_eV": -0.13, "rev-vdW-DF2_prefactor_over_the_top_at_300_°C_per_s": "2.8e+12", "log10_rate_constant_per_s": {"rev-vdW-DF2": [12.9, 12.8, 12.8], "r²SCAN+rVV10": [12.6, 12.6, 12.6], "optB88-vdW": [13.0, 12.9, 12.9], "RPBE": [12.2, 12.3, 12.3], "range": [0.8, 0.6, 0.6], "range_without_RPBE": [0.4, 0.3, 0.3]}}}, "in_rev-vdW-DF2": {"apart": {"MoF2*": "Mo to 7 Mo; F to 1 Mo (×2)", "H*": "H to 2 Mo", "MoF*": "Mo to 7 Mo; F to 1 Mo", "HF*": "F to 1 Mo"}, "along_the_path": {"before": {"eV_against_the_top_on_the_structures_mesh": -1.75, "parting_Mo1–F3_Å": 2.14, "forming_F3–H4_Å": 3.94, "bonded": "Mo to 7 Mo; F to 1 Mo (×2); H to 2 Mo"}, "top": {"eV_against_the_top_on_the_structures_mesh": 0.0, "parting_Mo1–F3_Å": 3.88, "forming_F3–H4_Å": 1.15, "bonded": "Mo to 7 Mo; F to 1 Mo (×2)"}, "after": {"eV_against_the_top_on_the_structures_mesh": -0.04, "parting_Mo1–F3_Å": 3.9, "forming_F3–H4_Å": 1.0, "bonded": "Mo to 7 Mo; F to 1 Mo (×2)"}}, "at_the_top": {"bonds_to_the_slab_Å": {"Mo1–Mo(s)": [2.46, 2.57, 2.66, 2.71, 3.02, 3.04, 3.06], "F2–Mo(s)": [2.14], "F3–Mo(s)": [2.19]}, "own_bonds_Å": {"Mo1–F2": 2.09, "F3–H4": 1.15}, "bader_charge_e": -0.89, "bader_charges_e": {"Mo1": 0.23, "F2": -0.71, "F3": -0.7, "H4": 0.28}, "work_function_eV": {"clean": 4.27, "with_it": 4.64}, "d_band_centre_of_the_bonded_atoms_when_clean_eV": -0.17, "largest_move_of_a_slab_atom_Å": 0.22, "wavenumbers_cm-1": "827i 70 100 139 142 159 204 227 405 435 470 884", "structure_Å": "Mo1 0.00 0.00 0.89; F2 1.70 -0.32 2.07; F3 -2.09 -3.10 1.93; H4 -2.46 -3.93 1.23; Mo(s) -0.01 0.00 -1.57; Mo(s) 0.83 -2.43 -0.70; Mo(s) 1.68 1.97 -0.70; Mo(s) -2.58 0.49 -0.67; Mo(s) -1.63 -1.85 0.18; Mo(s) 2.56 -0.48 0.12; Mo(s) -0.87 2.38 0.06"}}, "run_times": ["a search for a fragment's poses with the learned potential PET-MAD (87 atoms): 805 s on 16 vCPUs (Intel Xeon).", "a search for a step's saddles with the learned potential PET-MAD (88 atoms): 2,059 s on 16 vCPUs (Intel Xeon).", "rev-vdW-DF2 search for a saddle and its ends in our DFT code, with the learned potential PET-MAD choosing the steps (88 atoms): 1,584 s on 16 vCPUs (Intel Xeon).", "rev-vdW-DF2 relaxation of a slab in our DFT code (84 atoms): 71 s on 16 vCPUs (Intel Xeon).", "rev-vdW-DF2 single point on a slab in our DFT code, with a search for lower electronic states, 3 runs (84 to 88 atoms): 55 to 1,370 s each on 16 vCPUs (AMD EPYC, Intel Xeon).", "r²SCAN+rVV10 single point on a slab in our DFT code, with a search for lower electronic states, 2 runs (84 to 88 atoms): 183 to 407 s each on 16 vCPUs (AMD EPYC, Intel Xeon).", "optB88-vdW single point on a slab in our DFT code, with a search for lower electronic states, 2 runs (84 to 88 atoms): 77 to 81 s each on 16 vCPUs (AMD EPYC, Intel Xeon).", "RPBE single point on a slab in our DFT code, with a search for lower electronic states, 2 runs (84 to 88 atoms): 81 to 168 s each on 16 vCPUs (Intel Xeon).", "searches for saddles and their ends with a learned potential, and not DFT (88 atoms): 17 s on one shared H100.", "rev-vdW-DF2 force constants of an adsorbate by finite differences in our DFT code (88 atoms): 901 s on 16 vCPUs (Intel Xeon)."]}